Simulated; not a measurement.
{"formula": "NbMnPd6", "space_group": "P4/mmm", "property": "relaxed structure and formation energy", "method": {"name": "r²SCAN", "program": "dft", "known_error": "On magnetic metals in our tests, it missed measured formation enthalpies by 0.08 eV per atom and volumes by 2% on average. Its competing phases and elements may have used one too. Put on one zero, their energies agreed within 0.13 meV per atom in nine of ten, but about one magnetic run in fifty ended in another state."}, "notes": ["A learned potential took the relaxation's first steps, and DFT finished it. No distortion of lower symmetry was looked for, except any that an order of spins or orbitals brings, so the crystal may be unstable against one.", "The hull is built from a list of measured and predicted phases of these elements, in the same method. Most of those were relaxed by a learned potential and then loosely by DFT, which in a few left the potential's cell as it was.", "In our tests the cohesive energies of 22 transition metals missed by 0.4 eV per atom on average, and a compound carries its elements' errors in proportion.", "The states at the Fermi level are averaged over about 0.1 eV.", "A label such as Pd1 counts that element's sites, in the structure's order.", "The formation energy is relative to bcc Nb, antiferromagnetic δ-Mn (lower in r²SCAN than its usual form) and fcc Pd (ferromagnetic in r²SCAN, unlike the real metal; the moments lower that metal by about 10 meV per Pd atom).", "r²SCAN can give a metal moments that are too large, or that the real one lacks, and can choose the wrong order."], "caution": "Some of these results are doubtful; see the notes after them.", "structure": {"cell": {"a": 3.927, "c": 7.829}, "sites": [["Nb", "1a", 0, 0, 0], ["Mn", "1b", 0, 0, 0.5], ["Pd", "1c", 0.5, 0.5, 0], ["Pd", "1d", 0.5, 0.5, 0.5], ["Pd", "4i", 0, 0.5, 0.2455]], "relaxed_in": "r²SCAN", "before_relaxation": {"source": "a calculated one from the Alexandria database", "space_group": "P4/mmm", "cell": {"a": 3.96, "c": 7.878}, "sites": [["Nb", "1a", 0, 0, 0], ["Mn", "1b", 0, 0, 0.5], ["Pd", "1c", 0.5, 0.5, 0], ["Pd", "1d", 0.5, 0.5, 0.5], ["Pd", "4i", 0, 0.5, 0.2469]]}}, "values": {"formation_energy_eV_per_atom": -0.45, "energy_above_hull_meV_per_atom": 0, "cohesive_energy_eV_per_atom": 4.73, "band_gap_eV": 0.0, "states_at_fermi_level_per_eV_per_atom": 0.25, "unenhanced_sommerfeld_coefficient_mJ_per_K2_per_mol_of_atoms": 0.59, "density_g_per_cm3": 10.81, "volume_Å3_per_atom": 15.09, "magnetic_order": "ferromagnetic", "kind_of_order_is_decided_in_this_method": false, "net_moment_μB_per_formula_unit": 4.66, "dimensions_of_bonding": 3, "is_polar": false, "nearest_neighbours_Å": {"Nb–Pd": 2.75, "Pd–Pd": 2.75, "Mn–Pd": 2.78}, "neighbours": {"Nb": "12 Pd (8 at 2.75 and 4 at 2.78 Å) [cuboctahedron]", "Mn": "12 Pd (4 at 2.78 and 8 at 2.80 Å) [cuboctahedron]", "Pd1": "8 Pd at 2.75 Å and 4 Nb at 2.78 Å [cuboctahedron]", "Pd2": "4 Mn at 2.78 Å and 8 Pd at 2.80 Å [cuboctahedron]", "Pd3": "2 Nb at 2.75 Å, 8 Pd (2 at 2.75, 4 at 2.78 and 2 at 2.80 Å) and 2 Mn at 2.80 Å [cuboctahedron]"}, "shortest_distances_of_other_pairs_Å": {"Nb–Mn": 3.91, "Nb–Nb": 3.93, "Mn–Mn": 3.93}, "lowest_mixture_of_other_formulas": [{"formula": "NbMn2Pd9", "space_group": "P4/mmm", "share_of_atoms": 0.75, "formation_energy_eV_per_atom": -0.409, "structure_is_from": "Alexandria"}, {"formula": "NbPd3", "space_group": "Pmmn", "share_of_atoms": 0.25, "formation_energy_eV_per_atom": -0.442, "structure_is_from": "the Materials Project"}], "energy_above_that_mixture_meV_per_atom": -33}, "notes_on_the_results": {"notes": ["The relaxed crystal is itself among the listed phases, one from Alexandria.", "The magnetic order is undecided, since the lowest states are too close to rank with confidence.", "Its electrons could fill whole bands, but these overlap the next by at least 1.68 eV."]}, "run_times": {"relaxation_and_ground_state": ["The learned potential PET-OMat, first guess at the structure, which DFT may not use (8 atoms): 13 s on 4 vCPUs (AMD EPYC).", "r²SCAN single point, 10 runs (spin-polarised): from 11 s (8 atoms, 64 k-points) to 44 s (16 atoms, 196 k-points, light settings) on 4 vCPUs (AMD EPYC), summing to 4.2 min.", "r²SCAN single point, 4 runs (spin-polarised): from 18 s (16 atoms, 250 k-points, light settings) to 44 s (32 atoms, 96 k-points, light settings) on 16 vCPUs (AMD EPYC), summing to 1.8 min.", "r²SCAN relaxation, 4 runs (spin-polarised): from 13 s (8 atoms, 294 k-points, 5 steps) to 29 s (16 atoms, 392 k-points, 4 steps) on 16 vCPUs (AMD EPYC), summing to 74 s.", "r²SCAN single point with band energies (8 atoms, 784 k-points, bands at 186 k-points, spin-polarised): 18 s on 16 vCPUs (AMD EPYC).", "Together these used 71 vCPU-minutes."]}}